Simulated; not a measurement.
{"formula": "MnInTiSe3", "space_group": "P2_1/m", "property": "altermagnetism and spin splitting", "method": {"name": "r²SCAN", "program": "dft", "known_error": "Its classing of a given order agreed with a second analysis for all 137 antiferromagnets in our tests, so it is as sure as the calculated order and structure."}, "notes": ["In the calculated order, spins are opposed in all of the Mn–Ti pairs at 3.18 Å and in none at 3.36 Å. The real crystal's pattern can be another.", "The remaining notes are on the crystal's structure and ground state.", "r²SCAN can choose the wrong magnetic order, or give one to a crystal that really has none."], "caution": "The crystal's structure or ground state is in some doubt; see the notes after the results.", "values": {"is_altermagnet": false, "largest_spin_moment_within_a_sphere_μB": 3.95}, "structure": {"cell": {"a": 3.824, "b": 10.267, "c": 7.362, "beta": 103.68}, "sites": [["Mn", "2e", 0.4971, 0.25, 0.9081], ["In", "2e", 0.7788, 0.25, 0.4859], ["Ti", "2a", 0, 0, 0], ["Se", "2e", 0.0904, 0.25, 0.1296], ["Se", "4f", 0.3709, 0.0388, 0.7497]], "relaxed_in": "r²SCAN", "starting_structure": "a calculated one from the Alexandria database"}, "ground_state": {"method": "r²SCAN", "program": "dft", "energy_above_hull_meV_per_atom": 86, "magnetic_order": "antiferromagnetic"}, "notes_on_the_results": {"notes": ["It isn't an altermagnet, since a translation takes one spin's atoms to the other's, which makes the two spins' bands the same at every k-point. None of the orders that were searched is one.", "The remaining notes are on the crystal's structure and ground state.", "The crystal's relaxation began in space group Cmcm with 12 atoms in the primitive cell, and didn't keep that symmetry.", "Without a U, the gap in r²SCAN of a compound with moments on an open d shell can be several times too narrow."]}}